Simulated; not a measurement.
{"formula": "Na2WCl6", "space_group": "P2_1/c", "property": "Bader charges", "method": {"name": "r²SCAN+U+rVV10 (U = 3 eV on W), with Bader's analysis of the density", "program": "our DFT code", "known_error": "In our tests on over 100 crystals, our DFT code's and VASP's mean charges of an element differed by 0.01 e in the median, and by about 0.3 e at most, in perchlorates, where our DFT code's match a calculation with all the electrons."}, "notes": ["Sites are numbered by element in the order of the structure's list, and are given only where an element's atoms differ by 0.05 e or more.", "A Bader charge is not an oxidation state: in a salt it's usually smaller, and in an alloy it also counts how the atoms share the space.", "Our own script averages the atoms' charges, and gives any maximum of the density on a bond between two like atoms of a non-metal or metalloid to those atoms.", "The values leave out spin–orbit coupling.", "The remaining notes are on the crystal's structure and ground state.", "The magnetic orders were compared without spin–orbit coupling, which is strong on W, and can change which is lowest.", "r²SCAN+U+rVV10 can choose the wrong magnetic order, or give one to a crystal that really has none."], "caution": "The crystal's structure or ground state is in some doubt; see the notes after the results.", "values": {"mean_charges_e": {"Na": 0.89, "W": 2.13, "Cl": -0.65}, "charges_of_unlike_sites_e": {"Cl1": -0.63, "Cl2": -0.64, "Cl3": -0.69}, "mean_basin_volumes_Å3": {"Na": 9.4, "W": 12.9, "Cl": 29.9}}, "structure": {"cell": {"a": 6.541, "b": 6.872, "c": 10.983, "beta": 121.02}, "sites": [["Na", "4e", 0.3221, 0.1047, 0.7768], ["W", "2a", 0, 0, 0], ["Cl", "4e", 0.0938, 0.0341, 0.239], ["Cl", "4e", 0.2239, 0.7059, 0.0614], ["Cl", "4e", 0.3585, 0.1859, 0.0598]], "relaxed_in": "r²SCAN+U+rVV10 (U = 3 eV on W)", "starting_structure": "a calculated one from the Alexandria database"}, "ground_state": {"method": "r²SCAN+U+rVV10", "program": "our DFT code", "energy_above_hull_meV_per_atom": 0, "magnetic_order": "antiferromagnetic"}, "notes_on_the_results": {"notes": ["The remaining notes are on the crystal's structure and ground state.", "The gap in r²SCAN+U+rVV10 may be too narrow, but a U on Mo or W can also open a gap in a crystal that is really a metal."]}, "run_times": {"this_property": ["Our DFT code, r²SCAN+U+rVV10 single point with Bader charges (36 atoms, 48 k-points, spin-polarised): 2.4 min on 16 vCPUs (Intel Xeon)."]}}